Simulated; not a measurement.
{"formula": "Mg6AuZn5", "space_group": "P2/m", "property": "Mössbauer parameters", "of": {"nucleus": "197Au"}, "method": {"name": "r²SCAN", "program": "dft", "known_error": "Those of linear gold(I) were 11 to 38% too small, and those of square-planar gold(III) up to 1.9 mm/s off, most of all where the measured one is near zero."}, "notes": ["Spin–orbit coupling is left out, which can move the gradients at and beside Au. In our tests it moved some heavy elements' by next to nothing, and Bi's in Bi₂Se₃ by over half.", "The line was fitted to shifts from −1.47 to +2.45 mm/s, so one outside that range may be further off."], "caution": "Some of these results are doubtful; see the notes after them.", "values": {"sites": {"Au": {"isomer_shift_mm_per_s": null, "quadrupole_splitting_mm_per_s": 0.07}}}, "structure": {"cell": {"a": 4.606, "b": 6.541, "c": 7.249, "beta": 107.72}, "sites": [["Mg", "2i", 0, 0.2467, 0], ["Mg", "4o", 0.3409, 0.2494, 0.6701], ["Au", "1d", 0.5, 0, 0], ["Zn", "1e", 0.5, 0.5, 0], ["Zn", "2m", 0.1631, 0, 0.3415], ["Zn", "2n", 0.1599, 0.5, 0.3351]], "relaxed_in": "r²SCAN", "starting_structure": "a calculated one from the Alexandria database"}, "ground_state": {"method": "r²SCAN", "program": "dft", "energy_above_hull_meV_per_atom": 79, "magnetic_order": "none"}, "notes_on_the_results": {"notes": ["The parameters are for atoms at rest. Velocities are for the γ ray of 77.3 keV. The splitting has the sign of eQVzz, for the ground level's tabulated quadrupole moment Q of +547 mb (Stone, IAEA, INDC(NDS)-0833, 2021).", "At Au the isomer shift comes out as +4.85 mm/s.", "At Au, a coarser mesh of k-points changes the quadrupole splitting by 0.03 mm/s.", "So its gradient, in 10²¹ V/m², isn't given as a value: Vzz = +0.62 at 36° to its shortest bond (to Mg) and η = 0.62.", "By Löwdin's projections in the DFT code, Au's d orbitals hold 9.82 electrons, and dxy + dx²−y² − (dxz + dyz)/2 − dz² is 0.00, with z along the axis of Vzz. These counts move charge from anions to cations, so they compare only between sites with like neighbours, and to about 0.03 electron. A positive imbalance makes Vzz more positive, but uneven p orbitals, which aren't counted, often outweigh it.", "The isomer shift is against a source in Pt, from the density at the nucleus by a straight line that is fitted to the measured shifts of 12 sites. It misses those by nearly a fifth of their range, so the shift isn't given as a value."]}, "run_times": {"this_property": ["r²SCAN single point with electric field gradients (12 atoms, 900 k-points): 2.6 min on 4 vCPUs (Intel Xeon).", "r²SCAN single point with electric field gradients on a coarser k-mesh as a check (12 atoms, 440 k-points): 23 s on 4 vCPUs (Intel Xeon).", "r²SCAN single point (12 atoms, 440 k-points): 22 s on 16 vCPUs (AMD EPYC).", "Together these used 18 vCPU-minutes."]}}